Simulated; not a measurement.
{"formula": "BiVO3", "space_group": "P2_1/c", "property": "altermagnetism and spin splitting", "method": {"name": "r²SCAN+U (U = 1 eV on V)", "program": "dft", "known_error": "Its classing of a given order agreed with a second analysis for all 137 antiferromagnets in our tests, and r²SCAN overstated the largest splitting by 40% in the one metal that we set against photoemission (Yang et al., arXiv:2405.12575)."}, "notes": ["These values belong to the calculated collinear order, which may well not be the real one, and another order would have others.", "A mean splitting is over a k-mesh with points where symmetry allows no splitting, which in our tests made it typically 5% too low, and can hide most of a small one.", "The remaining notes are on the crystal's structure and ground state.", "In our tests on oxides, the gap in r²SCAN with a U missed measured ones by 0.5 eV on average, and was about as often too wide as too narrow.", "r²SCAN+U can choose the wrong magnetic order, or give one to a crystal that really has none.", "With a U, an order of the d orbitals can distort a crystal far more than it really does."], "caution": "The crystal's structure or ground state is in some doubt; see the notes after the results.", "structure": {"cell": {"a": 5.436, "b": 5.613, "c": 9.547, "beta": 124.39}, "sites": [["Bi", "4e", 0.2383, 0.0453, 0.7451], ["V", "2a", 0, 0, 0], ["V", "2d", 0.5, 0, 0.5], ["O", "4e", 0.1417, 0.2005, 0.4566], ["O", "4e", 0.2569, 0.7025, 0.4539], ["O", "4e", 0.3513, 0.0267, 0.2553]], "relaxed_in": "r²SCAN+U (U = 1 eV on V)", "starting_structure": "a calculated one from the Materials Project"}, "values": {"is_altermagnet": true, "largest_spin_moment_within_a_sphere_μB": 1.54, "wave_type": "d", "mean_splitting_in_the_top_1_eV_of_filled_states_eV": 0.044, "mean_splitting_in_the_bottom_1_eV_of_empty_states_eV": 0.016, "largest_splitting_in_those_filled_states_eV": 0.184, "is_clearly_below_other_sorts_of_order": false, "best_other_order_less_best_altermagnet_meV_per_magnetic_atom": null}, "ground_state": {"method": "r²SCAN+U", "program": "dft", "energy_above_hull_meV_per_atom": 57, "magnetic_order": "antiferromagnetic"}, "notes_on_the_results": {"notes": ["In the calculated order, spins are parallel out to 3.91 Å, and opposed in all of the V1–V2 pairs at 3.94 Å and in none of the V1–V1 pairs at 5.44 Å. An element's sites are numbered as they come in the structure. The real crystal's pattern can be another.", "It is an altermagnet, of d-wave type. No translation or inversion takes one spin's atoms to the other's, but a twofold screw rotation does. So the two spins' bands are split, with a sign that changes across two surfaces through Γ. Of the orders that were searched, the best that isn't an altermagnet came out no higher than it. That compares the best order of each sort on the structure and k-points of the search's rougher runs, and so leaves out what each gains by relaxing.", "The splittings leave out spin–orbit coupling, and are between each band and the same band of the other spin at its k-point. The largest splitting found in the top 1 eV of the filled states is 0.18 eV, between −0.36 and −0.18 eV from the valence top, at a point near k = (0.25, 0.25, −0.42). Bands are paired in order of energy, which understates a splitting where they cross. Here k is in the reciprocal axes of the conventional cell.", "Its class and wave type belong to the distorted crystal, and can be others in space group Pnma, with which the relaxation began.", "The remaining notes are on the crystal's structure and ground state.", "The crystal's relaxation began in space group Pnma with 20 atoms in the primitive cell, and didn't keep that symmetry.", "Another structure of this formula, one built by analogy with a form of BiCrO₃, in space group C2/c, lies 9 meV per atom below the crystal."]}}